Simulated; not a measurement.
{"formula": "Sc3FeCo8", "space_group": "R3m", "property": "magnetic ground state among collinear orders", "method": {"name": "r²SCAN", "program": "dft", "known_error": "On metals of V to Ni other than oxides and halides in our tests, it told rightly whether a magnet has a net moment or is an antiferromagnet in 82 of 96, made strong magnets' net moments 14% too large on average, and gave moments to 13 of 22 that have no magnetic order. Its competing phases and elements may have used any of our builds. Put on one zero, their energies agreed within 0.13 meV per atom in nine of ten, but about one magnetic run in fifty ended in another state."}, "notes": ["The moments are spins alone, and a site's is that within a sphere whose radius is about 0.4 of its atom's shortest bond.", "A label such as Sc1 counts that element's sites, in the structure's order.", "Moments that are too large can reverse the polarisation's sign, as they do in iron.", "r²SCAN puts the magnetic metals Cr, Fe and Co too low in energy beside many of their compounds, so one that has been made can seem unstable, most of all where that element is among its competing phases.", "In our tests r²SCAN made most magnetic metals' net moments too large, a few by over half. A weak moment can be several times too large, and even a large one may not be real."], "caution": "Some of these results are doubtful; see the notes after them.", "values": {"magnetic_order": "ferromagnetic", "kind_of_order_is_decided_in_this_method": true, "net_moment_μB_per_formula_unit": 13.21, "magnetisation_T": 0.98, "site_moments_μB": {"Sc1": -0.39, "Sc2": -0.45, "Sc3": -0.39, "Fe": 3.19, "Co1": 1.77, "Co2": 1.58, "Co3": 1.69, "Co4": 1.65}, "spin_polarisation_at_fermi_level_percent": -66, "list_of_orders": [{"order": "parallel spins", "energy_meV_per_magnetic_atom": 0}, {"order": "spins opposed in none of the Co1–Co3 pairs at 2.38 Å, none of the Co1–Co4 pairs at 2.40 Å, none of the Co2–Co3 pairs at 2.44 Å, all of the Co2–Co4 pairs at 2.44 Å and none of the Co4–Fe pairs at 2.77 Å", "energy_meV_per_magnetic_atom": 39}, {"order": "spins opposed in none of the Co1–Co3 pairs at 2.38 Å, none of the Co1–Co4 pairs at 2.40 Å, all of the Co2–Co3 pairs at 2.44 Å, none of the Co2–Co4 pairs at 2.44 Å and none of the Co4–Fe pairs at 2.77 Å", "energy_meV_per_magnetic_atom": 49}, {"order": "spins opposed in all of the Co1–Co3 pairs at 2.38 Å, none of the Co1–Co4 pairs at 2.40 Å, none of the Co2–Co3 pairs at 2.44 Å, none of the Co2–Co4 pairs at 2.44 Å and all of the Co4–Fe pairs at 2.77 Å", "energy_meV_per_magnetic_atom": 106}, {"order": "Co opposed to Fe (spins opposed in none of the Co1–Co3 pairs at 2.38 Å, none of the Co1–Co4 pairs at 2.40 Å, none of the Co2–Co3 pairs at 2.44 Å, none of the Co2–Co4 pairs at 2.44 Å and all of the Co4–Fe pairs at 2.77 Å)", "energy_meV_per_magnetic_atom": 134}]}, "structure": {"cell": {"a": 4.81, "c": 23.617}, "sites": [["Sc", "3a", 0, 0, 0], ["Sc", "3a", 0, 0, 0.1279], ["Sc", "3a", 0, 0, 0.5077], ["Fe", "3a", 0, 0, 0.6291], ["Co", "3a", 0, 0, 0.3152], ["Co", "3a", 0, 0, 0.8154], ["Co", "9b", 0.1657, 0.8343, 0.9005], ["Co", "9b", 0.1681, 0.8319, 0.3973]], "relaxed_in": "r²SCAN", "starting_structure": "a calculated one from the Alexandria database"}, "ground_state": {"method": "r²SCAN", "program": "dft", "energy_above_hull_meV_per_atom": 40}, "notes_on_the_results": {"notes": ["By their coarse meshes of k-points, the list's energies can be several meV off.", "The polarisation is averaged over about 0.1 eV, and is negative since it favours the minority spin.", "The opposed moments on Sc are too small to count in the order's name, and over 0.5 μB they would make it ferrimagnetic.", "This is the lowest state found from 35 collinear starts. The list's distances and energies, per Fe or Co atom, are from rougher runs with fewer k-points, on the structure relaxed from parallel spins. With the two compared states relaxed and with the full k-points, the best other state lies 34 meV per Fe or Co atom higher. The list leaves out further states, from +72 up."]}}